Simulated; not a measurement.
{"formula": "Cs6ZnFeO5", "space_group": "Cm", "property": "orbital make-up of the electronic states", "method": {"name": "r²SCAN+U+rVV10 (U = 2.5 eV on Fe), with Löwdin's projections of the states", "program": "our DFT code", "known_error": "In our tests on eleven compounds of Cr to Ni, VASP's U, which acts on other orbitals than our DFT code's, gave the d states 1 to 9 points more of the valence edge, in one made the lowest empty state another band's, and moved the d states' centre up by up to 0.4 eV and the anion's p down by up to 0.6 in the five where those were compared, while another choice of orbitals often changes a share by 10 to 60% of itself."}, "notes": ["Our DFT code projects the states on free atoms' orbitals, made orthogonal by Löwdin's method, and our own script averages over energy, so counts and shares are approximate.", "A shell's centre is the mean energy of the middle 80% of its filled states, over all its element's atoms, and its marks are the means around their 10% and 90% points. Its count includes its share of the bonds, so a formally empty shell has one too.", "What a shell has below the lowest energy that is counted, as in the 2s bands of N, O and F, is left out, so its count can be short.", "In our tests against measurement (in arXiv:1505.05245 and arXiv:2007.11150), r²SCAN put the d states of Zn and Cd 1.6 to 3.2 eV too high.", "Energies are from the valence-band top, and states are counted down to −12 eV, or −17 for Cs 5p and Zn 3d. A shell may have gaps between its marks, so its centre is a mean and needn't be a level. Weight in a distant band can pull a mark far out, and the centre too.", "The U lowers the filled states of the shell that it acts on and raises the empty ones, so these figures depend on its size.", "The shares of the highest filled and the lowest empty state are means over any states that are degenerate with them. Those within 0.3 eV can differ, since a flatter band nearby can outweigh that state.", "The empty d shell of Cs isn't projected on, so the other atoms' shares take in part of that weight.", "These states are calculated without spin–orbit coupling, which would split Cs 5p.", "The remaining notes are on the crystal's structure and ground state.", "In our tests on oxides, the gap in r²SCAN with a U missed measured ones by 0.5 eV on average, and was about as often too wide as too narrow.", "r²SCAN+U+rVV10 can choose the wrong magnetic order, or give one to a crystal that really has none."], "caution": "Some of these results are doubtful; see the notes after them.", "structure": {"cell": {"a": 7.392, "b": 12.234, "c": 7.233, "beta": 95.4}, "sites": [["Cs", "2a", 0, 0, 0], ["Cs", "2a", 0.294, 0, 0.628], ["Cs", "4b", 0.1308, 0.2584, 0.3187], ["Cs", "4b", 0.1409, 0.2883, 0.8185], ["Zn", "2a", 0.436, 0, 0.1439], ["Fe", "2a", 0.8298, 0, 0.5105], ["O", "2a", 0.6008, 0, 0.3657], ["O", "4b", 0.3429, 0.1322, 0.0439], ["O", "4b", 0.4401, 0.3694, 0.5929]], "relaxed_in": "r²SCAN+U+rVV10 (U = 2.5 eV on Fe)", "starting_structure": "a calculated one from the Open Quantum Materials Database"}, "values": {"filled_shells": {"Cs 5p": {"electrons_per_atom": 5.9, "centre_eV": -8.88, "lower_mark_eV": -9.7, "upper_mark_eV": -8.0}, "Zn 3d": {"electrons_per_atom": 9.9, "centre_eV": -5.63, "lower_mark_eV": -6.0, "upper_mark_eV": -3.9}, "Fe 3d": {"electrons_per_atom": 6.1, "centre_eV": -3.25, "lower_mark_eV": -4.9, "upper_mark_eV": -0.2}, "O 2p": {"electrons_per_atom": 5.3, "centre_eV": -1.81, "lower_mark_eV": -4.3, "upper_mark_eV": -0.7}}, "shares_within_0.3_eV_of_the_valence_band_top_percent": {"O 2p": 49, "Fe 3d": 37, "Zn 3d": 1, "the rest": 13}, "shares_within_0.3_eV_of_the_conduction_band_bottom_percent": {"O 2p": 7, "Fe 3d": 5, "Zn 3d": 1, "the rest": 87}, "shares_of_the_highest_filled_state_percent": {"O 2p": 69, "Fe 3d": 23, "Zn 3d": 2, "the rest": 7}, "shares_of_the_lowest_empty_state_percent": {"Fe 3d": 6, "O 2p": 5, "Zn 3d": 1, "the rest": 89}}, "ground_state": {"method": "r²SCAN+U+rVV10", "program": "our DFT code", "energy_above_hull_meV_per_atom": 8, "magnetic_order": "antiferromagnetic", "kind_of_order_is_decided_in_this_method": false}, "notes_on_the_results": {"notes": ["The highest energy at which Cs 5p holds most of the states is −7.66 eV, and the next band begins 1.45 eV above that.", "The rest of the states lies in shells that aren't named, such as most elements' outer s, or in no orbital, as between the atoms. At the conduction-band bottom it is so large that the named shells are a poor description. Most metals' empty p shells aren't projected on, so their neighbours' counts and shares take in part of that weight.", "The remaining notes are on the crystal's structure and ground state.", "The magnetic order is undecided, since the lowest states are too close to rank with confidence. The spins lie 7.1 Å or more apart and hardly couple, so they would be paramagnetic at all but the lowest temperatures.", "The gap depends on the order: in r²SCAN+U+rVV10 and on the same k-points, another state, with a net moment of 4.0 μB per formula unit, has a gap that is 0.14 eV narrower.", "The electrons with a U may settle in several states, and this is the lowest that a search found in this cell."]}, "run_times": {"this_property": ["Our DFT code, r²SCAN+U+rVV10 single point with density of states (26 atoms, 36 k-points, 324-point k-mesh for the density of states, spin-polarised): 12 min on 16 vCPUs (Intel Xeon)."]}}